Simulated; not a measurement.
{"material": "amorphous Si₉₃Sr₇ oxynitride with 67% N", "nominal_atomic_percent": {"N": 39.6, "O": 19.51, "Si": 38.03, "Sr": 2.86}, "how_its_cells_were_made": "The learned potential PET-MAD-S 1.6 cooled 6 melts of about 100 atoms (starting temperature 3700 to 4400 K) at 82 to 97 K/ps, with its pressure corrected to DFT's, to 45% of their starting temperature, and then to 300 K in a few ps. VASP, in r²SCAN+rVV10 without spin, then relaxed each glass's atoms and volume at 0 K. Springs kept the hot anions from pairing. So fast a quench leaves more disorder than a real glass has, and the composition may really crystallise or unmix.", "cell": "Number 5 of 6. One cell's values scatter about the glass's.", "atoms_in_the_cell": {"N": 40, "O": 19, "Si": 38, "Sr": 3}, "structure": {"method": "A learned potential's quench, last relaxed in r²SCAN+rVV10 by our DFT code.", "cubic_cell_side_angstrom": 10.713, "positions_angstrom": {"N": [[7.74, 2.99, 4.25], [7.06, 2.16, 6.87], [10.69, 3.63, 1.98], [1.1, 6.95, 5.24], [1.46, 5.99, 10.48], [6.05, 9.07, 3.09], [6.5, 0.96, 9.52], [0.56, 2.14, 5.31], [5.03, 3.36, 2.92], [8.08, 7.01, 9.08], [5.18, 3.58, 5.47], [4.63, 9.61, 5.4], [5.13, 2.93, 0.27], [1.06, 6.36, 2.57], [2.68, 3.19, 6.86], [6.03, 1.06, 4.38], [8.21, 4.88, 2.21], [9.99, 4.97, 4.31], [0.26, 7.68, 8.39], [9.25, 9.2, 7.68], [2.04, 3.82, 3.91], [6.21, 0.55, 1.25], [3.95, 10.42, 2.94], [6.74, 10.1, 7.16], [0.82, 10.29, 9.27], [5.99, 7.39, 6.34], [4.57, 0.92, 7.14], [7.76, 9.04, 5.14], [5.01, 3.2, 8.21], [6.91, 5.05, 7.26], [0.28, 1.96, 7.78], [0.69, 4.89, 6.67], [3.31, 1.74, 4.78], [9.03, 0.65, 5.88], [0.49, 1.85, 10.68], [1.54, 1.29, 2.59], [9.03, 6.61, 6.51], [3.43, 7.64, 3.69], [7.27, 5.71, 4.55], [8.17, 2.45, 0.69]], "O": [[3.93, 5.26, 1.41], [2.53, 8.26, 9.64], [2.7, 1.66, 9.05], [6.57, 4.65, 9.82], [0.56, 8.41, 0.63], [5.72, 6.9, 9.24], [1.43, 9.22, 3.17], [5.47, 9.02, 10.21], [9.64, 6.45, 0.74], [8.51, 7.64, 2.82], [8.45, 10.3, 2.84], [3.35, 5.32, 5.57], [2.6, 6.56, 7.75], [6.98, 6.98, 0.84], [7.76, 9.3, 10.52], [0.7, 10.24, 6.62], [3.68, 4.82, 9.67], [2.39, 10.22, 0.81], [2.53, 3.45, 0.99]], "Si": [[6.2, 8.97, 5.89], [9.02, 3.6, 1.46], [2.77, 5.04, 0.26], [6.85, 7.86, 10.16], [7.28, 6.3, 6.07], [7.76, 1.69, 5.38], [1.07, 1.36, 9.22], [0.99, 3.18, 6.72], [1.65, 6.97, 9.02], [10.37, 5.93, 5.67], [3.41, 3.6, 5.31], [1.76, 7.61, 3.7], [1.59, 9.33, 10.46], [8.32, 4.63, 3.94], [6.23, 0.91, 7.79], [1.12, 2.45, 1.33], [4.4, 8.96, 3.79], [0.65, 4.72, 3.27], [6.42, 10.29, 10.55], [3.65, 2.21, 7.84], [8.29, 6.52, 1.68], [8.33, 9.92, 6.47], [0.48, 6.8, 1.01], [4.48, 0.65, 5.41], [5.96, 2.83, 4.13], [2.05, 5.93, 6.3], [2.33, 10.44, 2.43], [6.58, 1.98, 0.3], [10.65, 0.98, 6.36], [5.1, 3.98, 9.66], [5.69, 0.04, 2.78], [9.26, 7.49, 7.97], [6.08, 3.6, 6.93], [6.89, 5.83, 8.74], [4.28, 3.6, 1.55], [1.8, 2.1, 4.11], [0.19, 9.4, 7.95], [7.78, 9.0, 3.44]], "Sr": [[4.37, 8.48, 8.0], [5.02, 5.87, 3.69], [9.48, 0.08, 0.86]]}}, "density": {"method": "The volume that VASP's r²SCAN+rVV10 gave after the learned potential's quench.", "known_error": "It was 4% from the measured density (root mean square) in 45 oxide glasses and dense films.", "g_per_cm3": 2.96}, "thermal_conductivity": {"method": "Calculated by the harmonic theory of Allen and Feldman, in r²SCAN+rVV10 without spin, by our plane-wave PAW DFT code. That relaxed the cell's atoms again at its volume, to 0.003 eV/Å, and found its force constants by perturbation theory, at 500 eV and Γ. They were interpolated to 4×4×4 wavevectors, with the long-ranged forces of the Born charges. A mode's diffusivity sums its couplings to the others by the heat flux, and we gave that sum's delta function a Gaussian's standard deviation of 1.7 meV, which is four spacings of the lower half of the modes. The modes have Bose–Einstein statistics, and the structure is frozen at every temperature. Anharmonicity, the long free paths of sound waves, any electrons' heat and a film's interfaces are left out.", "known_error": "It usually reads low, and it failed its check on films. For about 55 bulk oxide glasses at room temperature, it gave a median 0.8 of the measured value, and 0.65 to 1.1 for eight in ten. About a quarter of those were measured as diffusivities, which we multiplied by our own heat capacities. For 19 oxide and nitride films the median was 0.8 too, but that range was 0.5 to 1.6, and it predicted the changes between one laboratory's films no better than assuming none. In–Zn and In–Ga–Zn oxides read 0.45 to 0.75, and no oxide of Hf or Zr could be checked. Other temperatures are nearly unchecked, and the cold values can be much lower still, as Si₃N₄'s was at 100 K.", "at_300_k_w_per_m_k": 1.08, "along_x_y_and_z_at_300_k_w_per_m_k": [0.965, 1.19, 1.08], "by_temperature_w_per_m_k": {"100 K": 0.406, "150 K": 0.647, "200 K": 0.833, "250 K": 0.974, "300 K": 1.08, "400 K": 1.23, "500 K": 1.32, "600 K": 1.37}}, "dielectric_response": {"method": "Perturbation theory in r²SCAN+rVV10 by our DFT code, on a shifted 2×2×2 mesh, with the ions' part from the harmonic modes at Γ. One soft mode can dominate that part in a cell.", "known_error": "These weren't themselves checked against measurements. In 356 oxide cells both constants were a median 2% above those of a method in VASP, whose static constant erred by about 25% against measured oxides. That one was 1.6 to 1.8 times too high for five of nine films with much La or Zr, and only 0.4 to 0.6 of the four highest measured constants, those of Nb₂O₅, SrTa₂O₆, LaLuO₃ and a bismuth borate.", "electronic_dielectric_constant": 3.42, "static_dielectric_constant": 7.21, "mean_born_charges_e": {"N": -2.32, "O": -1.89, "Si": 3.19, "Sr": 2.53}}, "run_times": ["r²SCAN+rVV10 relaxation, perturbation theory with a field and Allen–Feldman sums in our DFT code (100 atoms): 360 s on 16 vCPUs (AMD EPYC)."]}